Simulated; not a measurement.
{"series": "On β-ZrF₄(100) with one added ZrF₄ unit, one Zr atom takes one I after another", "what_changes": "their number", "about": "These values are gathered from the members' own records, and the series may have further members that aren't given here. A pair of members is compared in the methods that have both. The methods disagree on it if two put it in opposite orders, each by more than any stated margin, and it's otherwise too close to tell if one is within that margin. Signs are counted likewise. A percentage is null where the mean size is within the margin. Agreement between methods doesn't show that they're right.", "quantities": [{"quantity": "the energy to take up the last ligand from its acid, in eV", "methods_and_checks": ["A model of a step in thermal atomic layer etching. Materials and reagents are varied systematically, so this pair needn't be a known or workable etch. Each value is the energy of its equation's right side less the left, so a large positive one is a very unfavourable step. What isn't in square brackets is a gas. Each gas is the one written molecule, though some would condense or form dimers, as those of Al and Ga do strongly. Plane-wave PAW DFT, with no zero-point terms. Learned potentials proposed the structures, r²SCAN+rVV10 converged them, and any other method is a single point on those. RPBE has no dispersion term, so can put a state that dispersion binds, as it does a large adsorbed molecule, far too high. This sort missed our check against the temperatures at which chlorosilanes and TiCl₄ begin to etch fluoride powders, which tests only an order. Over 17 cases, the energy of an atom's whole removal from one flat face in r²SCAN+rVV10 put 28 of 38 like pairs (74%) in the measured order, where the mark was 75% and chance gives 50%. Those cases rest on seven slabs, and no other ligand or sort of surface was tested. With two or more ligands on the atom, one search alone can miss a far lower form. "], "members": [{"member": "1", "note": "[surface] + HI → [Zr with 1 I] + HF. It starts from a rebuilt surface, 0.06 eV below the prepared one in r²SCAN+rVV10, in which the Zr atom has 6 F as neighbours. HSE06-D3(BJ), rev-vdW-DF2 and above all RPBE put the prepared surface below the rebuilt one, which shifts their values wherever only one side is rebuilt. With 1 I, 1 of the surface's own F has gone to a new site, and that state's energy includes this, on which the methods can differ much.", "r²SCAN+rVV10": 0.28, "HSE06-D3(BJ)": 0.03}, {"member": "2", "note": "[Zr with 1 I] + HI → [Zr with 2 I] + HF. It starts from a rebuilt surface, 0.06 eV below the prepared one in r²SCAN+rVV10, in which the Zr atom has 6 F as neighbours. HSE06-D3(BJ), rev-vdW-DF2 and above all RPBE put the prepared surface below the rebuilt one, which shifts their values wherever only one side is rebuilt. With 1 I, 1 of the surface's own F has gone to a new site, and that state's energy includes this, on which the methods can differ much. With 2 I, a form with a ligand on a neighbouring atom may lie lower. With 2 I, 1 of the surface's own F has gone to a new site, and that state's energy includes this, on which the methods can differ much.", "r²SCAN+rVV10": 0.36, "HSE06-D3(BJ)": 0.22, "rev-vdW-DF2": 0.4, "ωB97M-V": 0.42}, {"member": "3", "note": "[Zr with 2 I] + HI → [Zr with 3 I] + HF. It starts from a rebuilt surface, 0.06 eV below the prepared one in r²SCAN+rVV10, in which the Zr atom has 6 F as neighbours. HSE06-D3(BJ), rev-vdW-DF2 and above all RPBE put the prepared surface below the rebuilt one, which shifts their values wherever only one side is rebuilt. With 2 I, a form with a ligand on a neighbouring atom may lie lower. With 2 I, 1 of the surface's own F has gone to a new site, and that state's energy includes this, on which the methods can differ much. With 3 I, a form with a ligand on a neighbouring atom may lie lower. With 3 I, 1 of the surface's own F has gone to a new site, and that state's energy includes this, on which the methods can differ much.", "r²SCAN+rVV10": 0.52, "HSE06-D3(BJ)": 0.19, "rev-vdW-DF2": 0.39}, {"member": "4", "note": "[Zr with 3 I] + HI → [Zr with 4 I] + HF. It starts from a rebuilt surface, 0.06 eV below the prepared one in r²SCAN+rVV10, in which the Zr atom has 6 F as neighbours. HSE06-D3(BJ), rev-vdW-DF2 and above all RPBE put the prepared surface below the rebuilt one, which shifts their values wherever only one side is rebuilt. With 3 I, a form with a ligand on a neighbouring atom may lie lower. With 3 I, 1 of the surface's own F has gone to a new site, and that state's energy includes this, on which the methods can differ much. With 4 I, a form with a ligand on a neighbouring atom may lie lower. With 4 I, the Zr atom has moved 3.7 Å from its place in the rebuilt surface, and is already partly removed.", "r²SCAN+rVV10": 0.64, "HSE06-D3(BJ)": 0.33, "rev-vdW-DF2": 0.52, "ωB97M-V": 0.66}]}, {"quantity": "the energy for the atom to leave with its ligands, in eV", "methods_and_checks": ["A model of a step in thermal atomic layer etching. Materials and reagents are varied systematically, so this pair needn't be a known or workable etch. Each value is the energy of its equation's right side less the left, so a large positive one is a very unfavourable step. What isn't in square brackets is a gas. Each gas is the one written molecule, though some would condense or form dimers, as those of Al and Ga do strongly. Plane-wave PAW DFT, with no zero-point terms. Learned potentials proposed the structures, r²SCAN+rVV10 converged them, and any other method is a single point on those. RPBE has no dispersion term, so can put a state that dispersion binds, as it does a large adsorbed molecule, far too high. This sort missed our check against the temperatures at which chlorosilanes and TiCl₄ begin to etch fluoride powders, which tests only an order. Over 17 cases, the energy of an atom's whole removal from one flat face in r²SCAN+rVV10 put 28 of 38 like pairs (74%) in the measured order, where the mark was 75% and chance gives 50%. Those cases rest on seven slabs, and no other ligand or sort of surface was tested. With two or more ligands on the atom, one search alone can miss a far lower form. "], "members": [{"member": "1", "note": "[Zr with 1 I] → [vacancy] + ZrF₃I. It starts from a rebuilt surface, 0.06 eV below the prepared one in r²SCAN+rVV10, in which the Zr atom has 6 F as neighbours. HSE06-D3(BJ), rev-vdW-DF2 and above all RPBE put the prepared surface below the rebuilt one, which shifts their values wherever only one side is rebuilt. With 1 I, 1 of the surface's own F has gone to a new site, and that state's energy includes this, on which the methods can differ much.", "r²SCAN+rVV10": 2.12, "HSE06-D3(BJ)": 1.74, "rev-vdW-DF2": 1.34, "ωB97M-V": 2.16}, {"member": "2", "note": "[Zr with 2 I] → [vacancy] + ZrF₂I₂. It starts from a rebuilt surface, 0.06 eV below the prepared one in r²SCAN+rVV10, in which the Zr atom has 6 F as neighbours. HSE06-D3(BJ), rev-vdW-DF2 and above all RPBE put the prepared surface below the rebuilt one, which shifts their values wherever only one side is rebuilt. With 2 I, a form with a ligand on a neighbouring atom may lie lower. With 2 I, 1 of the surface's own F has gone to a new site, and that state's energy includes this, on which the methods can differ much.", "r²SCAN+rVV10": 2.05, "HSE06-D3(BJ)": 1.74, "rev-vdW-DF2": 1.3, "ωB97M-V": 2.1}, {"member": "3", "note": "[Zr with 3 I] → [vacancy] + ZrFI₃. It starts from a rebuilt surface, 0.06 eV below the prepared one in r²SCAN+rVV10, in which the Zr atom has 6 F as neighbours. HSE06-D3(BJ), rev-vdW-DF2 and above all RPBE put the prepared surface below the rebuilt one, which shifts their values wherever only one side is rebuilt. With 3 I, a form with a ligand on a neighbouring atom may lie lower. With 3 I, 1 of the surface's own F has gone to a new site, and that state's energy includes this, on which the methods can differ much.", "r²SCAN+rVV10": 1.82, "HSE06-D3(BJ)": 1.72, "rev-vdW-DF2": 1.23, "RPBE": -0.68, "ωB97M-V": 1.91}, {"member": "4", "note": "[Zr with 4 I] → [vacancy] + ZrI₄. It starts from a rebuilt surface, 0.06 eV below the prepared one in r²SCAN+rVV10, in which the Zr atom has 6 F as neighbours. HSE06-D3(BJ), rev-vdW-DF2 and above all RPBE put the prepared surface below the rebuilt one, which shifts their values wherever only one side is rebuilt. With 4 I, a form with a ligand on a neighbouring atom may lie lower. With 4 I, the Zr atom has moved 3.7 Å from its place in the rebuilt surface, and is already partly removed.", "r²SCAN+rVV10": 1.43, "HSE06-D3(BJ)": 1.51, "rev-vdW-DF2": 0.99, "RPBE": -0.52, "ωB97M-V": 1.57}]}, {"quantity": "the energy of the whole removal from this site, in eV", "methods_and_checks": ["A model of a step in thermal atomic layer etching. Materials and reagents are varied systematically, so this pair needn't be a known or workable etch. Each value is the energy of its equation's right side less the left, so a large positive one is a very unfavourable step. What isn't in square brackets is a gas. Each gas is the one written molecule, though some would condense or form dimers, as those of Al and Ga do strongly. Plane-wave PAW DFT, with no zero-point terms. Learned potentials proposed the structures, r²SCAN+rVV10 converged them, and any other method is a single point on those. RPBE has no dispersion term, so can put a state that dispersion binds, as it does a large adsorbed molecule, far too high. This sort missed our check against the temperatures at which chlorosilanes and TiCl₄ begin to etch fluoride powders, which tests only an order. Over 17 cases, the energy of an atom's whole removal from one flat face in r²SCAN+rVV10 put 28 of 38 like pairs (74%) in the measured order, where the mark was 75% and chance gives 50%. Those cases rest on seven slabs, and no other ligand or sort of surface was tested. With two or more ligands on the atom, one search alone can miss a far lower form. "], "members": [{"member": "1", "note": "[surface] + HI → [vacancy] + ZrF₃I + HF. It starts from a rebuilt surface, 0.06 eV below the prepared one in r²SCAN+rVV10, in which the Zr atom has 6 F as neighbours. HSE06-D3(BJ), rev-vdW-DF2 and above all RPBE put the prepared surface below the rebuilt one, which shifts their values wherever only one side is rebuilt.", "r²SCAN+rVV10": 2.4, "HSE06-D3(BJ)": 1.77, "rev-vdW-DF2": 1.58, "ωB97M-V": 2.47}, {"member": "2", "note": "[surface] + 2 HI → [vacancy] + ZrF₂I₂ + 2 HF. It starts from a rebuilt surface, 0.06 eV below the prepared one in r²SCAN+rVV10, in which the Zr atom has 6 F as neighbours. HSE06-D3(BJ), rev-vdW-DF2 and above all RPBE put the prepared surface below the rebuilt one, which shifts their values wherever only one side is rebuilt.", "r²SCAN+rVV10": 2.7, "HSE06-D3(BJ)": 1.98, "rev-vdW-DF2": 1.93, "ωB97M-V": 2.83}, {"member": "3", "note": "[surface] + 3 HI → [vacancy] + ZrFI₃ + 3 HF. It starts from a rebuilt surface, 0.06 eV below the prepared one in r²SCAN+rVV10, in which the Zr atom has 6 F as neighbours. HSE06-D3(BJ), rev-vdW-DF2 and above all RPBE put the prepared surface below the rebuilt one, which shifts their values wherever only one side is rebuilt.", "r²SCAN+rVV10": 2.98, "HSE06-D3(BJ)": 2.15, "rev-vdW-DF2": 2.25, "RPBE": 0.2, "ωB97M-V": 3.18}, {"member": "4", "note": "[surface] + 4 HI → [vacancy] + ZrI₄ + 4 HF. It starts from a rebuilt surface, 0.06 eV below the prepared one in r²SCAN+rVV10, in which the Zr atom has 6 F as neighbours. HSE06-D3(BJ), rev-vdW-DF2 and above all RPBE put the prepared surface below the rebuilt one, which shifts their values wherever only one side is rebuilt.", "r²SCAN+rVV10": 3.24, "HSE06-D3(BJ)": 2.28, "rev-vdW-DF2": 2.53, "ωB97M-V": 3.5}]}, {"quantity": "the energy of the whole removal from the bulk crystal, in eV", "methods_and_checks": ["A model of a step in thermal atomic layer etching. Materials and reagents are varied systematically, so this pair needn't be a known or workable etch. Each value is the energy of its equation's right side less the left, so a large positive one is a very unfavourable step. What isn't in square brackets is a gas. Each gas is the one written molecule, though some would condense or form dimers, as those of Al and Ga do strongly. Plane-wave PAW DFT, with no zero-point terms. Learned potentials proposed the structures, r²SCAN+rVV10 converged them, and any other method is a single point on those. RPBE has no dispersion term, so can put a state that dispersion binds, as it does a large adsorbed molecule, far too high. This sort missed our check against the temperatures at which chlorosilanes and TiCl₄ begin to etch fluoride powders, which tests only an order. Over 17 cases, the energy of an atom's whole removal from one flat face in r²SCAN+rVV10 put 28 of 38 like pairs (74%) in the measured order, where the mark was 75% and chance gives 50%. Those cases rest on seven slabs, and no other ligand or sort of surface was tested. With two or more ligands on the atom, one search alone can miss a far lower form. "], "members": [{"member": "1", "note": "[Zr's share of the crystal] + HI → ZrF₃I + HF.", "r²SCAN+rVV10": 2.89, "HSE06-D3(BJ)": 2.52, "rev-vdW-DF2": 2.26, "RPBE": 0.73, "ωB97M-V": 2.97}, {"member": "2", "note": "[Zr's share of the crystal] + 2 HI → ZrF₂I₂ + 2 HF.", "r²SCAN+rVV10": 3.19, "HSE06-D3(BJ)": 2.73, "rev-vdW-DF2": 2.61, "RPBE": 1.09, "ωB97M-V": 3.33}, {"member": "3", "note": "[Zr's share of the crystal] + 3 HI → ZrFI₃ + 3 HF.", "r²SCAN+rVV10": 3.48, "HSE06-D3(BJ)": 2.9, "rev-vdW-DF2": 2.93, "RPBE": 1.44, "ωB97M-V": 3.68}, {"member": "4", "note": "[Zr's share of the crystal] + 4 HI → ZrI₄ + 4 HF.", "r²SCAN+rVV10": 3.73, "HSE06-D3(BJ)": 3.02, "rev-vdW-DF2": 3.21, "RPBE": 1.78, "ωB97M-V": 4.0}], "agreement": {"margin": 0.03, "all methods but RPBE": {"on_each_member's_sign": {"agree": 4, "disagree": 0}, "on_each_pair's_order": {"agree": 6, "disagree": 0}}, "all methods": {"on_each_member's_sign": {"agree": 4, "disagree": 0}, "on_each_pair's_order": {"agree": 6, "disagree": 0}}, "HSE06-D3(BJ) against r²SCAN+rVV10": {"on_each_member's_sign": {"agree": 4, "disagree": 0}, "on_each_pair's_order": {"agree": 6, "disagree": 0}, "mean_absolute_difference_as_percent_of_the_mean_size": 16.0, "mean_absolute_difference_in_changes_between_members_as_percent_of_their_mean_size": 40.6}, "rev-vdW-DF2 against r²SCAN+rVV10": {"on_each_member's_sign": {"agree": 4, "disagree": 0}, "on_each_pair's_order": {"agree": 6, "disagree": 0}, "mean_difference": -0.57, "mean_absolute_difference_as_percent_of_the_mean_size": 17.2, "mean_absolute_difference_in_changes_between_members_as_percent_of_their_mean_size": 12.8}, "ωB97M-V against r²SCAN+rVV10": {"on_each_member's_sign": {"agree": 4, "disagree": 0}, "on_each_pair's_order": {"agree": 6, "disagree": 0}, "mean_difference": 0.173, "mean_absolute_difference_as_percent_of_the_mean_size": 5.2, "mean_absolute_difference_in_changes_between_members_as_percent_of_their_mean_size": 22.4}, "RPBE against r²SCAN+rVV10": {"on_each_member's_sign": {"agree": 4, "disagree": 0}, "on_each_pair's_order": {"agree": 6, "disagree": 0}, "mean_difference": -2.06, "mean_absolute_difference_as_percent_of_the_mean_size": 62.1, "mean_absolute_difference_in_changes_between_members_as_percent_of_their_mean_size": 24.6}}}, {"quantity": "the energy to take up the last ligand from another reagent, in eV", "methods_and_checks": ["A model of a step in thermal atomic layer etching. Materials and reagents are varied systematically, so this pair needn't be a known or workable etch. Each value is the energy of its equation's right side less the left, so a large positive one is a very unfavourable step. What isn't in square brackets is a gas. Each gas is the one written molecule, though some would condense or form dimers, as those of Al and Ga do strongly. Plane-wave PAW DFT, with no zero-point terms. Learned potentials proposed the structures, r²SCAN+rVV10 converged them, and any other method is a single point on those. RPBE has no dispersion term, so can put a state that dispersion binds, as it does a large adsorbed molecule, far too high. This sort missed our check against the temperatures at which chlorosilanes and TiCl₄ begin to etch fluoride powders, which tests only an order. Over 17 cases, the energy of an atom's whole removal from one flat face in r²SCAN+rVV10 put 28 of 38 like pairs (74%) in the measured order, where the mark was 75% and chance gives 50%. Those cases rest on seven slabs, and no other ligand or sort of surface was tested. With two or more ligands on the atom, one search alone can miss a far lower form. "], "members": [{"member": "1", "note": "[surface] + SiI₄ → [Zr with 1 I] + SiFI₃. It starts from a rebuilt surface, 0.06 eV below the prepared one in r²SCAN+rVV10, in which the Zr atom has 6 F as neighbours. HSE06-D3(BJ), rev-vdW-DF2 and above all RPBE put the prepared surface below the rebuilt one, which shifts their values wherever only one side is rebuilt. With 1 I, 1 of the surface's own F has gone to a new site, and that state's energy includes this, on which the methods can differ much.", "r²SCAN+rVV10": -0.29, "ωB97M-V": -0.27}, {"member": "2", "note": "[Zr with 1 I] + SiI₄ → [Zr with 2 I] + SiFI₃. It starts from a rebuilt surface, 0.06 eV below the prepared one in r²SCAN+rVV10, in which the Zr atom has 6 F as neighbours. HSE06-D3(BJ), rev-vdW-DF2 and above all RPBE put the prepared surface below the rebuilt one, which shifts their values wherever only one side is rebuilt. With 1 I, 1 of the surface's own F has gone to a new site, and that state's energy includes this, on which the methods can differ much. With 2 I, a form with a ligand on a neighbouring atom may lie lower. With 2 I, 1 of the surface's own F has gone to a new site, and that state's energy includes this, on which the methods can differ much.", "r²SCAN+rVV10": -0.21, "HSE06-D3(BJ)": -0.16, "rev-vdW-DF2": -0.11, "RPBE": -0.01}, {"member": "3", "note": "[Zr with 2 I] + SiI₄ → [Zr with 3 I] + SiFI₃. It starts from a rebuilt surface, 0.06 eV below the prepared one in r²SCAN+rVV10, in which the Zr atom has 6 F as neighbours. HSE06-D3(BJ), rev-vdW-DF2 and above all RPBE put the prepared surface below the rebuilt one, which shifts their values wherever only one side is rebuilt. With 2 I, a form with a ligand on a neighbouring atom may lie lower. With 2 I, 1 of the surface's own F has gone to a new site, and that state's energy includes this, on which the methods can differ much. With 3 I, a form with a ligand on a neighbouring atom may lie lower. With 3 I, 1 of the surface's own F has gone to a new site, and that state's energy includes this, on which the methods can differ much.", "r²SCAN+rVV10": -0.05, "HSE06-D3(BJ)": -0.19, "rev-vdW-DF2": -0.11, "ωB97M-V": -0.04}, {"member": "4", "note": "[Zr with 3 I] + SiI₄ → [Zr with 4 I] + SiFI₃. It starts from a rebuilt surface, 0.06 eV below the prepared one in r²SCAN+rVV10, in which the Zr atom has 6 F as neighbours. HSE06-D3(BJ), rev-vdW-DF2 and above all RPBE put the prepared surface below the rebuilt one, which shifts their values wherever only one side is rebuilt. With 3 I, a form with a ligand on a neighbouring atom may lie lower. With 3 I, 1 of the surface's own F has gone to a new site, and that state's energy includes this, on which the methods can differ much. With 4 I, a form with a ligand on a neighbouring atom may lie lower. With 4 I, the Zr atom has moved 3.7 Å from its place in the rebuilt surface, and is already partly removed.", "r²SCAN+rVV10": 0.07, "HSE06-D3(BJ)": -0.04, "rev-vdW-DF2": 0.02, "RPBE": -0.32, "ωB97M-V": 0.09}]}, {"quantity": "the energy of the whole removal from this site by that reagent, in eV", "methods_and_checks": ["A model of a step in thermal atomic layer etching. Materials and reagents are varied systematically, so this pair needn't be a known or workable etch. Each value is the energy of its equation's right side less the left, so a large positive one is a very unfavourable step. What isn't in square brackets is a gas. Each gas is the one written molecule, though some would condense or form dimers, as those of Al and Ga do strongly. Plane-wave PAW DFT, with no zero-point terms. Learned potentials proposed the structures, r²SCAN+rVV10 converged them, and any other method is a single point on those. RPBE has no dispersion term, so can put a state that dispersion binds, as it does a large adsorbed molecule, far too high. This sort missed our check against the temperatures at which chlorosilanes and TiCl₄ begin to etch fluoride powders, which tests only an order. Over 17 cases, the energy of an atom's whole removal from one flat face in r²SCAN+rVV10 put 28 of 38 like pairs (74%) in the measured order, where the mark was 75% and chance gives 50%. Those cases rest on seven slabs, and no other ligand or sort of surface was tested. With two or more ligands on the atom, one search alone can miss a far lower form. "], "members": [{"member": "1", "note": "[surface] + SiI₄ → [vacancy] + ZrF₃I + SiFI₃. It starts from a rebuilt surface, 0.06 eV below the prepared one in r²SCAN+rVV10, in which the Zr atom has 6 F as neighbours. HSE06-D3(BJ), rev-vdW-DF2 and above all RPBE put the prepared surface below the rebuilt one, which shifts their values wherever only one side is rebuilt.", "r²SCAN+rVV10": 1.83, "RPBE": -1.0, "ωB97M-V": 1.89}, {"member": "2", "note": "[surface] + 2 SiI₄ → [vacancy] + ZrF₂I₂ + 2 SiFI₃. It starts from a rebuilt surface, 0.06 eV below the prepared one in r²SCAN+rVV10, in which the Zr atom has 6 F as neighbours. HSE06-D3(BJ), rev-vdW-DF2 and above all RPBE put the prepared surface below the rebuilt one, which shifts their values wherever only one side is rebuilt.", "r²SCAN+rVV10": 1.56, "HSE06-D3(BJ)": 1.24, "ωB97M-V": 1.68}, {"member": "3", "note": "[surface] + 3 SiI₄ → [vacancy] + ZrFI₃ + 3 SiFI₃. It starts from a rebuilt surface, 0.06 eV below the prepared one in r²SCAN+rVV10, in which the Zr atom has 6 F as neighbours. HSE06-D3(BJ), rev-vdW-DF2 and above all RPBE put the prepared surface below the rebuilt one, which shifts their values wherever only one side is rebuilt.", "r²SCAN+rVV10": 1.27, "HSE06-D3(BJ)": 1.03, "ωB97M-V": 1.45}, {"member": "4", "note": "[surface] + 4 SiI₄ → [vacancy] + ZrI₄ + 4 SiFI₃. It starts from a rebuilt surface, 0.06 eV below the prepared one in r²SCAN+rVV10, in which the Zr atom has 6 F as neighbours. HSE06-D3(BJ), rev-vdW-DF2 and above all RPBE put the prepared surface below the rebuilt one, which shifts their values wherever only one side is rebuilt.", "r²SCAN+rVV10": 0.95, "ωB97M-V": 1.2}]}]}